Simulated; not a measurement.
{"formula": "ZrSiS", "space_group": "P4/nmm", "property": "sound speeds, the Debye temperature, and rough estimates of the thermal conductivity", "method": {"name": "Christoffel's equation for sound, starting from the crystal as relaxed in MS2", "program": "VASP 6.6.1", "run_in": "MS2", "by_quantity": ["Debye temperature, longitudinal speed of sound, transverse speed of sound: MS2, from the elastic constants"], "in_general": "The elastic constants, from strained cells in the ground state's own method, give the speeds and the Debye temperature. Cahill's model gives the conductivity of a glass, and Slack's formula a rough one for the crystal, with no scattering calculated and the anharmonicity guessed from Poisson's ratio. In our test on 51 measured crystals, with r²SCAN's elastic constants, Slack's was typically off by a factor of 2.6, either way. The ground state's own program gives the stresses. Our own scripts fit the elastic constants to them, and apply the published formulas."}, "structure": {"origin_choice": 2, "cell": {"a": 3.546, "c": 8.083}, "sites": [["Zr", "2c", 0.25, 0.25, 0.2697], ["Si", "2a", 0.75, 0.25, 0], ["S", "2c", 0.25, 0.25, 0.6211]], "relaxed_in": "MS2", "starting_structure": "a measured one from the Crystallography Open Database"}, "values": {"longitudinal_sound_speed_of_a_polycrystal_in_km/s": 7.37, "shear_sound_speed_of_a_polycrystal_in_km/s": 4.45, "Debye_mean_of_the_sound_speeds_in_km/s": 4.91, "highest_sound_speed_in_any_direction_in_km/s": 7.87, "lowest_sound_speed_in_any_direction_in_km/s": 4.09, "acoustic_impedance_of_a_polycrystal_in_MRayl": 36.4, "Debye_temperature_from_the_elastic_constants_in_K": 569, "least_lattice_thermal_conductivity_at_300_K_by_Cahill's_model_in_W/(m_K)": 1.12, "lattice_thermal_conductivity_at_300_K_by_Slack's_formula_in_W/(m_K)": null}, "notes_on_the_results": {"notes": ["Sound, from the elastic constants by VASP's MS2: in a polycrystal 7.37 km/s lengthwise and 4.45 in shear, from a bulk modulus of 138 GPa, a shear modulus of 98.1 GPa and a density of 4.95 g/cm³. Its acoustic impedance is 36.4 MRayl.", "The three waves' speeds in km/s are 7.41, 5.19 and 4.36 along a; 6.74, 4.36 and 4.36 along c. Over all directions they range from 4.09 to 7.87.", "Debye temperature: 569 K, from a mean speed of 4.91 km/s, which is over the single crystal's directions and weights the slowest waves most.", "Cahill's model gives 1.12 W/(m K) at 300 K for the conductivity that its lattice would have as a glass, which is roughly the least that it could have.", "In MS2 it is a metal, whose electrons carry and scatter heat, so Slack's estimate is left out."]}, "run_times": {"this_calculation": ["The learned potential PET-OMat, finite-difference Hessian to precondition DFT's relaxation, 4 runs (6 atoms): 11 to 12 s each on 4 vCPUs (AMD EPYC), summing to 45 s.", "VASP, MS2 relaxation in a fixed cell for the elastic constants, 2 runs (6 atoms, 3,249 k-points, 3 steps): 9.4 to 11 min each on 32 vCPUs (AMD EPYC).", "VASP, MS2 relaxation in a fixed cell for the elastic constants, 2 runs (6 atoms, 3,249 k-points, 3 steps): 9.4 to 10 min each on 16 vCPUs (AMD EPYC).", "Together these used 16 vCPU-hours."]}}